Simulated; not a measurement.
{"formula": "Sr2Ir3AgSb4", "space_group": "P-4m2", "property": "Bader charges", "method": {"name": "r²SCAN, with Bader's analysis of the density", "program": "our DFT code", "known_error": "In our tests on over 100 crystals, our DFT code's and VASP's mean charges of an element differed by 0.01 e in the median, and by about 0.3 e at most, in perchlorates, where our DFT code's match a calculation with all the electrons."}, "notes": ["Sites are numbered by element in the order of the structure's list, and are given only where an element's atoms differ by 0.05 e or more.", "A Bader charge is not an oxidation state: in a salt it's usually smaller, and in an alloy it also counts how the atoms share the space.", "Our own script averages the atoms' charges, and gives any maximum of the density on a bond between two like atoms of a non-metal or metalloid to those atoms.", "Electrons between the atoms, as in an electride, count as an atom's unless the density has a maximum there.", "The values leave out spin–orbit coupling."], "structure": {"cell": {"a": 4.669, "c": 10.526}, "sites": [["Sr", "2g", 0, 0.5, 0.2509], ["Ir", "1a", 0, 0, 0], ["Ir", "2g", 0, 0.5, 0.6159], ["Ag", "1b", 0.5, 0.5, 0], ["Sb", "1c", 0.5, 0.5, 0.5], ["Sb", "1d", 0, 0, 0.5], ["Sb", "2g", 0, 0.5, 0.8643]], "relaxed_in": "r²SCAN", "starting_structure": "a calculated one from the Alexandria database"}, "values": {"mean_charges_e": {"Sr": 1.43, "Ir": -1.15, "Ag": -0.18, "Sb": 0.19}, "charges_of_unlike_sites_e": {"Ir1": -0.98, "Ir2": -1.23, "Sb1": 0.37, "Sb2": 0.36, "Sb3": 0.02}, "mean_basin_volumes_Å3": {"Sr": 18.9, "Ir": 25.9, "Ag": 20.5, "Sb": 23.4}}, "ground_state": {"method": "r²SCAN", "program": "our DFT code", "energy_above_hull_meV_per_atom": 83, "magnetic_order": "none"}, "run_times": {"this_property": ["Our DFT code, r²SCAN single point with Bader charges (10 atoms, 384 k-points): 40 s on 4 vCPUs (AMD EPYC)."]}}